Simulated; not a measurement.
{"material": "amorphous Bi₅₅Te₄₅ oxide", "nominal_atomic_percent": {"Bi": 20.18, "O": 63.3, "Te": 16.51}, "how_its_cells_were_made": "The learned potential PET-MAD-S 1.6 cooled 6 melts of about 99 atoms (starting temperature 3700 to 4300 K) at 82 to 96 K/ps, with its pressure corrected to DFT's, to 45% of their starting temperature, and then to 300 K in a few ps. VASP, in r²SCAN+rVV10 without spin, then relaxed each glass's atoms and volume at 0 K. Springs kept the hot anions from pairing. So fast a quench leaves more disorder than a real glass has, and the composition may really crystallise or unmix.", "cell": "Number 3 of 6. One cell's values scatter about the glass's.", "atoms_in_the_cell": {"Bi": 20, "O": 62, "Te": 16}, "structure": {"method": "A learned potential's quench, last relaxed in r²SCAN+rVV10 by our DFT code.", "cubic_cell_side_angstrom": 11.82, "positions_angstrom": {"Bi": [[6.48, 1.04, 9.02], [6.39, 4.48, 3.33], [11.38, 3.09, 2.22], [5.35, 11.18, 3.25], [8.04, 6.94, 5.74], [9.75, 0.31, 7.32], [9.29, 9.04, 9.21], [3.78, 1.29, 6.13], [4.76, 3.17, 11.45], [9.48, 3.57, 5.24], [1.62, 5.73, 3.58], [1.07, 3.4, 6.9], [7.1, 9.81, 0.11], [4.63, 7.88, 1.7], [6.67, 10.23, 6.57], [9.11, 10.76, 3.44], [11.3, 8.85, 5.6], [3.04, 9.43, 5.51], [1.35, 0.39, 8.89], [6.29, 7.09, 9.79]], "O": [[1.01, 1.51, 10.73], [2.97, 4.24, 11.15], [11.55, 7.13, 2.5], [8.36, 11.69, 10.75], [4.74, 10.69, 5.47], [3.45, 9.48, 3.31], [11.44, 8.6, 7.89], [5.74, 5.21, 8.0], [10.84, 4.39, 6.71], [11.7, 1.85, 6.0], [1.05, 4.76, 9.22], [5.53, 11.08, 11.1], [7.2, 9.17, 9.71], [5.03, 2.37, 4.25], [5.65, 8.14, 11.62], [7.59, 2.97, 8.62], [8.98, 10.15, 7.46], [9.52, 1.17, 1.31], [9.97, 4.53, 9.48], [1.96, 11.82, 5.24], [11.71, 10.54, 3.84], [3.66, 4.78, 3.61], [2.41, 1.86, 7.73], [2.68, 11.71, 2.21], [11.71, 2.47, 8.57], [5.2, 11.02, 8.31], [3.25, 0.03, 9.91], [5.11, 3.43, 1.66], [1.36, 11.05, 0.2], [2.02, 7.06, 8.07], [2.6, 2.8, 5.07], [3.55, 1.5, 0.31], [10.69, 11.47, 9.31], [7.05, 0.19, 1.89], [7.18, 10.89, 4.49], [2.25, 9.85, 8.03], [0.3, 1.38, 3.28], [3.37, 9.3, 0.7], [6.04, 5.2, 11.14], [8.58, 7.35, 8.15], [5.79, 6.14, 5.11], [6.0, 9.45, 2.19], [5.18, 2.42, 7.76], [4.66, 8.12, 6.72], [7.08, 5.93, 1.76], [10.96, 4.17, 3.92], [7.95, 2.9, 2.76], [8.11, 6.78, 10.9], [9.31, 8.7, 1.57], [2.23, 6.83, 1.86], [9.89, 2.06, 10.53], [8.3, 5.2, 4.43], [7.27, 0.41, 7.16], [9.91, 0.46, 4.82], [9.67, 5.84, 1.03], [1.45, 3.98, 2.36], [10.2, 6.86, 6.01], [3.15, 7.19, 4.78], [2.32, 6.89, 10.84], [9.39, 9.1, 4.78], [11.49, 11.03, 6.46], [8.48, 5.15, 7.06]], "Te": [[4.31, 10.33, 9.86], [9.63, 7.11, 2.45], [1.79, 1.05, 0.7], [6.57, 3.73, 7.26], [7.85, 5.24, 0.15], [4.23, 6.38, 6.12], [7.76, 1.79, 1.24], [3.46, 2.91, 3.27], [2.01, 9.95, 1.87], [0.12, 0.32, 4.84], [11.34, 3.42, 10.17], [10.17, 0.26, 11.08], [10.15, 5.87, 7.83], [2.74, 5.45, 9.68], [0.79, 6.89, 0.51], [1.24, 8.53, 8.9]]}}, "density": {"method": "The volume that VASP's r²SCAN+rVV10 gave after the learned potential's quench.", "known_error": "It was 4% from the measured density (root mean square) in 45 oxide glasses and dense films.", "g_per_cm3": 7.25}, "thermal_conductivity": {"method": "Calculated by the harmonic theory of Allen and Feldman, in r²SCAN+rVV10 without spin, by our plane-wave PAW DFT code. That relaxed the cell's atoms again at its volume, to 0.003 eV/Å, and found its force constants by perturbation theory, at 500 eV and Γ. They were interpolated to 4×4×4 wavevectors, with the long-ranged forces of the Born charges. A mode's diffusivity sums its couplings to the others by the heat flux, and we gave that sum's delta function a Gaussian's standard deviation of 0.84 meV, which is four spacings of the lower half of the modes. The modes have Bose–Einstein statistics, and the structure is frozen at every temperature. Anharmonicity, the long free paths of sound waves, any electrons' heat and a film's interfaces are left out.", "known_error": "It usually reads low, and it failed its check on films. For about 55 bulk oxide glasses at room temperature, it gave a median 0.8 of the measured value, and 0.65 to 1.1 for eight in ten. About a quarter of those were measured as diffusivities, which we multiplied by our own heat capacities. For 19 oxide and nitride films the median was 0.8 too, but that range was 0.5 to 1.6, and it predicted the changes between one laboratory's films no better than assuming none. In–Zn and In–Ga–Zn oxides read 0.45 to 0.75, and no oxide of Hf or Zr could be checked. Other temperatures are nearly unchecked, and the cold values can be much lower still, as Si₃N₄'s was at 100 K.", "at_300_k_w_per_m_k": 0.45, "along_x_y_and_z_at_300_k_w_per_m_k": [0.453, 0.465, 0.431], "by_temperature_w_per_m_k": {"100 K": 0.26, "150 K": 0.332, "200 K": 0.385, "250 K": 0.423, "300 K": 0.45, "400 K": 0.483, "500 K": 0.501, "600 K": 0.512}}, "dielectric_response": {"method": "Perturbation theory in r²SCAN+rVV10 by our DFT code, on a shifted 2×2×2 mesh, with the ions' part from the harmonic modes at Γ. One soft mode can dominate that part in a cell.", "known_error": "These weren't themselves checked against measurements. In 356 oxide cells both constants were a median 2% above those of a method in VASP, whose static constant erred by about 25% against measured oxides. That one was 1.6 to 1.8 times too high for five of nine films with much La or Zr, and only 0.4 to 0.6 of the four highest measured constants, those of Nb₂O₅, SrTa₂O₆, LaLuO₃ and a bismuth borate.", "electronic_dielectric_constant": 4.94, "static_dielectric_constant": 25.2, "mean_born_charges_e": {"Bi": 4.17, "O": -2.35, "Te": 3.9}}, "run_times": ["r²SCAN+rVV10 relaxation, perturbation theory with a field and Allen–Feldman sums in our DFT code (98 atoms): 877 s on 16 vCPUs (Intel Xeon)."]}